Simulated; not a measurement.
{"title": "H* + H* → H₂(g), at two bonded surface atoms (Si–H and Ge–H) on H-covered Si(110)", "sort": "recombinative desorption", "process": "epitaxy on Si from the vapour, or its doping, pretreatment or contamination", "equation": "H* + H* → H₂(g)", "surface": "H-covered Si(110): unreconstructed. Each dangling bond bears H. The site is two bonded surface atoms (Si and Ge), which each bear H. In the equation, * marks a group on the surface.", "series": [{"series": "recombinative desorption, as the site's atoms change (reaction: H* + H* → H₂(g); crystal: Si; face: (110); cover of the other sites: H; site: two bonded surface atoms)", "what_changes": "the site's atoms", "here": "at two bonded surface atoms (Si–H and Ge–H)"}, {"series": "recombinative desorption, as the face changes (reaction: H* + H* → H₂(g); crystal: Si; cover of the other sites: H; site's atoms: Si and Ge)", "what_changes": "the face", "here": "(110), at two bonded surface atoms (Si–H and Ge–H)"}, {"series": "recombinative desorption, as the reaction changes (crystal: Si; face: (110); cover of the other sites: H; site: two bonded surface atoms; site's atoms: Si and Ge)", "what_changes": "the reaction", "here": "H* + H* → H₂(g), at two bonded surface atoms (Si–H and Ge–H)"}, {"series": "recombinative desorption, as the site changes (reaction: H* + H* → H₂(g); crystal: Si; face: (110); cover of the other sites: H; site's atoms: Si and Ge)", "what_changes": "the site", "here": "at two bonded surface atoms (Si–H and Ge–H)"}], "method": {"slab": "The slab has 5 atomic layers, and was built at the bulk's r²SCAN+rVV10 lattice constants. Its lowest layer is held, as is the underside's ending of H. The top's reconstruction and cover were chosen, and weren't tested against others. For this record DFT relaxed all but the 24 held atoms of the slab's 84 (GeSi₅₉H₂₄), in a periodic cell of 11.53 by 10.87 Å at 90° (1.25 nm²) that is 25 Å high.", "dft": "Plane-wave PAW DFT in our DFT code, with a cutoff of 510 eV (around which the plane waves fade out), a 2×2 mesh of k-points shifted from Γ by 0.5 and 0.5 of a step, Gaussian smearing of 0.02 eV and a dipole correction. Each gas is one molecule in a box, at the same cutoff. Structures were converged on r²SCAN+rVV10's own forces, to 0.03 eV/Å unless a doubt says otherwise, by our optimiser, in which a learned potential only chooses the next point. Each energy is then a single point with a search for lower electronic states, magnetic ones included. The values in HSE06-D3(BJ), rev-vdW-DF2 and RPBE are such single points on r²SCAN+rVV10's structures, and not those methods' own minima or saddles. RPBE has no dispersion term, so can put a state that dispersion binds, as it does a large adsorbed molecule, far too high.", "search": "Paths were searched with the potential PET-MAD (PET-MAD-S 1.6, learned from r²SCAN without spin), with D3(BJ) added. From 3 choices of reacting atoms it relaxed 189 poses with the bonds half made, tried to climb from 3 of them to saddles, and drove the bonds from 20 other starts, and found 9 paths, repeats included. 2 of the lowest paths were then tried in DFT. The record gives one that runs downhill from the gas if there is one, and otherwise the lowest, preferring those without side reactions. Each saddle has a negative curvature in DFT, and was followed down on both sides. A lower path, or another reaction altogether, may exist.", "clusters": "A value “on a cluster” is the slab's in HSE06-D3(BJ), plus the named method's less HSE06-D3(BJ)'s on H14GeSi5, which is cut from each structure around the reacting atoms, with H on its 10 cut bonds. A gas is its own cluster. Those runs are our DFT code's, all-electron and scalar-relativistic, with the functionals in x2c-TZVPPall with added diffuse functions, and with no counterpoise correction. CCSD(T) is on restricted Hartree–Fock orbitals, with a frozen core and frozen natural orbitals, in x2c-TZVPPall, and MP2 adds the step to x2c-QZVPPall with diffuse functions, without extrapolating. Whatever the cluster leaves out, such as most of a molecule's binding by dispersion, stays the hybrid's. As a test of the cut, the change from r²SCAN+rVV10 to HSE06-D3(BJ) in the barrier differs by 0.02 eV between cluster and slab, or 1% of that value.", "zero_point_terms": "They are harmonic, from the vibrations of 10 atoms at and around the reacting bonds, with all the others held. Each is for r²SCAN+rVV10's own states, and needn't suit a method whose value is between others."}, "known_errors": ["This sort of step missed our check against measurements. Against 6 measured barriers to the desorption of H₂ from Si, Ge and diamond, and of HCl and HBr from Ge, with zero-point terms added and the lowest of our mechanisms for each, r²SCAN+rVV10 was off by 0.33 eV on average (15% of their mean size), and too high in 4. On the same structures the error was 0.34 eV (15%) in HSE06-D3(BJ), 0.43 eV (19%) in rev-vdW-DF2, 0.49 eV (21%) in RPBE. Of 8 differences over 0.3 eV between those cases, r²SCAN+rVV10 had the right sign in 8, and was off by 0.63 eV (39%) on average. Most of the references rest on desorption peaks with an assumed prefactor, and are uncertain by about 15%. The largest misses, on diamond, are each for one mechanism. ", "In 94 random steps of this kind, a second search with two to four times the tries found a path more than 0.1 eV lower, or one with no barrier, in 6, where barriers averaged 1.0 eV. Six slower ones hadn't ended, and neither search can find a mechanism that wasn't among its routes.", "On our structures, mostly of non-metals, VASP's single points repeated 133 of r²SCAN+rVV10's barriers to 0.008 eV on average (1% of their mean size), and 159 reaction energies to 0.012 eV (1%). A finer k-mesh moved such values by under 0.01 eV on average (under 1%), and by 0.17 eV at most.", "Energies are electronic ones, extrapolated to no smearing, with no zero-point, thermal or entropy terms and no spin–orbit coupling. They hold for this slab and coverage, and the slab's size wasn't varied for this case."], "doubts": ["Some of these results are doubtful; see the notes after them."], "reacting_bonds": {"site_and_mechanism": "the two groups join and leave", "bonds_to_form": ["H83–H84"], "bonds_to_break": ["Si5–H83", "Ge2–H84"], "pairs_that_the_search_drew_together": ["Si5–H84"]}, "outcome": "One saddle was found on the path.", "values": [{"quantity": "barrier", "definition": "The energy of the saddle less that of the surface before the step. The path itself starts 1.37 eV above the latter, and no barrier between those two was calculated.", "eV": {"r²SCAN+rVV10": 2.43, "CCSD(T) on a cluster": 2.67, "HSE06-D3(BJ)": 2.45, "rev-vdW-DF2": 2.21, "RPBE": 2.23, "ωB97M-V on a cluster": 2.63}, "agreement": "The slab's 3 methods with dispersion span 0.24 eV, or 10% of r²SCAN+rVV10's value.", "zero_point_term_to_add_eV": {"r²SCAN+rVV10": -0.1}}, {"quantity": "reverse barrier", "definition": "The energy of the saddle less that of the path's end.", "eV": {"r²SCAN+rVV10": 0.63, "CCSD(T) on a cluster": 0.85, "HSE06-D3(BJ)": 0.69, "rev-vdW-DF2": 0.75, "RPBE": 0.82, "ωB97M-V on a cluster": 0.79}, "agreement": "The slab's 3 methods with dispersion span 0.12 eV, or 19% of r²SCAN+rVV10's value.", "zero_point_term_to_add_eV": {"r²SCAN+rVV10": 0.01}}, {"quantity": "reaction energy", "definition": "The energy of the products apart less that of the surface before the step. It's negative where the step releases energy. The surface after is the lowest of 3 relaxed forms.", "eV": {"r²SCAN+rVV10": 1.85, "CCSD(T) on a cluster": 1.88, "HSE06-D3(BJ)": 1.85, "rev-vdW-DF2": 1.52, "RPBE": 1.37, "ωB97M-V on a cluster": 1.93}, "agreement": "The slab's 3 methods with dispersion agree on the sign, and span 0.33 eV, or 18% of r²SCAN+rVV10's value. RPBE, without dispersion, has the same sign as r²SCAN+rVV10.", "zero_point_term_to_add_eV": {"r²SCAN+rVV10": -0.16}}, {"quantity": "reaction energy before anything leaves", "definition": "The energy of the path's end less that of the surface before the step.", "eV": {"r²SCAN+rVV10": 1.8, "CCSD(T) on a cluster": 1.82, "HSE06-D3(BJ)": 1.76, "rev-vdW-DF2": 1.46, "RPBE": 1.41, "ωB97M-V on a cluster": 1.84}, "agreement": "The slab's 3 methods with dispersion agree on the sign, and span 0.34 eV, or 19% of r²SCAN+rVV10's value. RPBE, without dispersion, has the same sign as r²SCAN+rVV10.", "zero_point_term_to_add_eV": {"r²SCAN+rVV10": -0.11}}, {"quantity": "desorption energy of what leaves", "definition": "The energy of the products apart less that of the path's end. It includes the surface's relaxation afterwards, and no barrier to it was searched for.", "eV": {"r²SCAN+rVV10": 0.05, "CCSD(T) on a cluster": 0.07, "HSE06-D3(BJ)": 0.09, "rev-vdW-DF2": 0.06, "RPBE": -0.04, "ωB97M-V on a cluster": 0.08}, "agreement": "The slab's 3 methods with dispersion agree on the sign, and span 0.04 eV. RPBE, without dispersion, has the opposite sign to r²SCAN+rVV10.", "zero_point_term_to_add_eV": {"r²SCAN+rVV10": -0.05}}], "rate_constants": {"about": "log₁₀ of rates in s⁻¹ over one saddle at one site, by harmonic transition-state theory. Each takes its method's energies, and r²SCAN+rVV10's quantum vibrations of the atoms that the zero-point terms cover, with those under 50 cm⁻¹ raised to that. The spread is that of the methods with dispersion. It isn't the whole error, since tunnelling, other paths, anharmonic motion and the other atoms' entropy are left out. None is given where a barrier is too low for the theory, or from a molecule that the method binds by under 3kT. They haven't been checked against measurements, and aren't rates of growth or etching.", "tables": [{"of": "From the surface before the step over the saddle.", "rates": [{"celsius": 400, "log10_per_second": {"r²SCAN+rVV10": -4.0, "CCSD(T) on a cluster": -5.9, "HSE06-D3(BJ)": -4.2, "rev-vdW-DF2": -2.4, "RPBE": -2.6, "ωB97M-V on a cluster": -5.6}, "spread_in_decades": 3.5}, {"celsius": 600, "log10_per_second": {"r²SCAN+rVV10": 0.0, "CCSD(T) on a cluster": -1.4, "HSE06-D3(BJ)": -0.1, "rev-vdW-DF2": 1.3, "RPBE": 1.2, "ωB97M-V on a cluster": -1.1}, "spread_in_decades": 2.7}, {"celsius": 800, "log10_per_second": {"r²SCAN+rVV10": 2.6, "CCSD(T) on a cluster": 1.5, "HSE06-D3(BJ)": 2.5, "rev-vdW-DF2": 3.6, "RPBE": 3.5, "ωB97M-V on a cluster": 1.7}, "spread_in_decades": 2.1}, {"celsius": 1000, "log10_per_second": {"r²SCAN+rVV10": 4.4, "CCSD(T) on a cluster": 3.4, "HSE06-D3(BJ)": 4.3, "rev-vdW-DF2": 5.2, "RPBE": 5.1, "ωB97M-V on a cluster": 3.6}, "spread_in_decades": 1.8}]}]}, "states": {"about": "All of these are r²SCAN+rVV10's, unless a key names another method. An atom's number is its place in the cell, and a bonded neighbour is any atom within about 1.3 times the sum of the covalent radii, which at a saddle can be a mere contact. Energies count from the surface before the step, with any arriving gas far away. An imaginary wavenumber is from DFT's curvature along a direction that the optimiser's model gave, so its size is a lower limit. Stiff vibrations are the harmonic ones above 1300 cm⁻¹, of the atoms around the reacting bonds alone. Bader's charges are left out where their basins were doubtful, and on a slab with covalent bonds between like atoms, where their signs can mislead. Löwdin's are on another scale, and are too positive by the electrons that their orbitals miss, as their mean shows. A slab's gap and edges are those of the whole thin slab at its k-points, surface states and underside included, so they aren't the material's own. Those points omit Γ, so they can overstate even the slab's gap, and serve only to compare states. Where a molecule has no bound empty level, its LUMO is a state of its box. The dipole is the whole cell's, and is positive where its positive end is on top.", "in_order": [{"state": "the surface before the step", "is": "a minimum", "energy_eV": 0.0, "lengths_Å": {"H83–H84": 3.7, "Si5–H83": 1.49, "Ge2–H84": 1.54, "Si5–H84": 3.24}, "stiff_vibrations_per_cm": [2057, 2147, 2152, 2154], "bonded_neighbours_Å": {"Ge2": "H84 1.54, Si5 2.38, Si4 2.38, Si14 2.39", "Si5": "H83 1.49, Si3 2.34, Si17 2.35, Ge2 2.38", "H83": "Si5 1.49", "H84": "Ge2 1.54"}, "loewdin_charges_e": {"Ge2": 0.01, "Si5": 0.17, "H83": -0.05, "H84": -0.02, "mean of all atoms": 0.04}, "gap_eV": {"r²SCAN+rVV10": 2.06, "HSE06-D3(BJ)": 2.49}, "band_edges_from_the_vacuum_eV": {"r²SCAN+rVV10": {"highest_filled": -5.29, "lowest_empty": -3.23}, "HSE06-D3(BJ)": {"highest_filled": -5.52, "lowest_empty": -3.02}}, "dipole_e_Å": 0.0}, {"state": "the path's start", "is": "a minimum", "energy_eV": 1.37, "lengths_Å": {"H83–H84": 2.27, "Si5–H83": 1.49, "Ge2–H84": 1.76, "Si5–H84": 1.56}, "other_bonds_since_the_reactants": "Ge2–Si5 parted"}, {"state": "the saddle", "is": "a saddle", "energy_eV": 2.43, "lengths_Å": {"H83–H84": 1.09, "Si5–H83": 1.62, "Ge2–H84": 2.09, "Si5–H84": 1.6}, "angles_deg": {"Si5–H83–H84": 69, "Ge2–H84–H83": 156}, "imaginary_wavenumber_per_cm": 1038, "stiff_vibrations_per_cm": [1750, 1772, 2122, 2163], "bonded_neighbours_Å": {"Ge2": "Si4 2.44, Si14 2.46, Si5 2.53", "Si5": "H84 1.60, H83 1.62, Si17 2.33, Si3 2.34, Ge2 2.53", "H83": "Si5 1.62", "H84": "Si5 1.60"}, "loewdin_charges_e": {"Ge2": -0.22, "Si5": 0.22, "H83": 0.05, "H84": 0.17, "mean of all atoms": 0.04}, "gap_eV": {"r²SCAN+rVV10": 1.88, "HSE06-D3(BJ)": 2.29}, "dipole_e_Å": 0.03}, {"state": "the path's end", "is": "a minimum", "energy_eV": 1.8, "lengths_Å": {"H83–H84": 0.74, "Si5–H83": 3.29, "Ge2–H84": 3.84, "Si5–H84": 3.13}, "stiff_vibrations_per_cm": [2130, 2156, 4374], "bonded_neighbours_Å": {"Ge2": "Si5 2.35, Si4 2.44, Si14 2.51", "Si5": "Si17 2.33, Si3 2.34, Ge2 2.35", "H83": "H84 0.74", "H84": "H83 0.74"}, "loewdin_charges_e": {"Ge2": -0.18, "Si5": 0.24, "H83": 0.03, "H84": 0.04, "mean of all atoms": 0.04}, "gap_eV": {"r²SCAN+rVV10": 1.18, "HSE06-D3(BJ)": 1.59}, "dipole_e_Å": -0.04}, {"state": "the surface after the step", "is": "a minimum", "stiff_vibrations_per_cm": [2132, 2157], "bonded_neighbours_Å": {"Ge2": "Si5 2.35, Si4 2.44, Si14 2.51", "Si5": "Si17 2.33, Si3 2.33, Ge2 2.35"}, "loewdin_charges_e": {"Ge2": -0.17, "Si5": 0.23, "mean of all atoms": 0.04}, "gap_eV": {"r²SCAN+rVV10": 1.13, "HSE06-D3(BJ)": 1.54}, "band_edges_from_the_vacuum_eV": {"r²SCAN+rVV10": {"highest_filled": -5.25, "lowest_empty": -4.12}, "HSE06-D3(BJ)": {"highest_filled": -5.45, "lowest_empty": -3.91}}, "dipole_e_Å": -0.06}, {"state": "the leaving gas", "is": "a molecule of H₂", "lengths_Å": {"H83–H84": 0.74}, "stiff_vibrations_per_cm": [4433], "bonded_neighbours_Å": {"H83": "H84 0.74", "H84": "H83 0.74"}, "loewdin_charges_e": {"H83": 0.04, "H84": 0.04, "mean of all atoms": 0.04}, "homo_lumo_gap_eV": {"r²SCAN+rVV10": 10.91, "HSE06-D3(BJ)": 11.49}}]}, "structures": {"about": "Positions in Å of the reacting groups and the atoms that hold them, with the vacuum along +z. The slab is periodic in its plane, so two bonded atoms may be printed a cell apart. The minima and saddles are r²SCAN+rVV10's.", "the path's start": "Ge2 3.53 0.90 15.31; Si3 7.75 1.34 14.86; Si4 1.94 2.67 14.87; Si5 6.02 2.89 14.91; Si14 3.85 0.05 13.03; Si17 5.75 4.10 12.94; H83 6.17 3.81 16.07; H84 4.79 2.11 15.47", "the saddle": "Ge2 3.78 1.07 15.28; Si3 7.72 1.32 14.86; Si4 1.98 2.68 14.88; Si5 5.74 2.52 14.58; Si14 3.86 0.05 13.05; Si17 5.74 4.14 12.90; H83 5.75 3.39 15.95; H84 4.93 2.67 15.96", "the path's end": "Ge2 3.74 1.10 15.32; Si3 7.63 1.34 14.82; Si4 1.93 2.68 14.88; Si5 5.55 2.33 14.48; Si14 3.90 0.06 13.04; Si17 5.73 4.10 12.96; H83 6.45 4.00 17.17; H84 5.82 3.62 17.32"}, "notes_on_the_results": {"doubts": ["As relaxed, the path's start differs from the surface as it was built and described: it has gained 1 Si–H bond and has lost 1 Ge–Si bond.", "The path's start lies 1.37 eV above the surface before the step. No path up to it was converged, so a higher saddle may lie there.", "By the path's start, Ge2–Si5 parted too. The equation doesn't show that, and the energies include it."]}, "run_times": ["relaxations with the learned potential PET-MAD and D3(BJ) (84 atoms): 26 s on 8 vCPUs (AMD EPYC).", "search for the step's paths with the learned potential PET-MAD and D3(BJ) (84 atoms): 573 s on 16 vCPUs (Intel Xeon).", "r²SCAN+rVV10 relaxation in our DFT code, with the learned potential PET-MAD choosing the steps, 4 runs (82 to 84 atoms): 28 to 51 s each on 16 vCPUs (AMD EPYC).", "r²SCAN+rVV10 single point in our DFT code, with a search for lower electronic states, 8 runs (82 to 84 atoms): 49 to 113 s each on 16 vCPUs (AMD EPYC, Intel Xeon).", "r²SCAN+rVV10 search for saddles and their ends in our DFT code, with the learned potential PET-MAD choosing the steps (84 atoms): 643 s on 16 vCPUs (AMD EPYC).", "r²SCAN+rVV10 relaxation of a molecule in our DFT code, with the learned potential PET-MAD choosing the steps (2 atoms): 14 s on 8 vCPUs (AMD EPYC).", "r²SCAN+rVV10 single point of a molecule in our DFT code, with a search for lower electronic states (2 atoms): 34 s on 8 vCPUs (Intel Xeon).", "rev-vdW-DF2 single point of a molecule in our DFT code, with a search for lower electronic states (2 atoms): 16 s on 8 vCPUs (Intel Xeon).", "RPBE single point of a molecule in our DFT code, with a search for lower electronic states (2 atoms): 8 s on 8 vCPUs (Intel Xeon).", "HSE06-D3(BJ) single point of a molecule in our DFT code, with a search for lower electronic states (2 atoms): 12 s on 8 vCPUs (Intel Xeon).", "rev-vdW-DF2 single point in our DFT code, with a search for lower electronic states (84 atoms): 36 s on 16 vCPUs (AMD EPYC).", "RPBE single point in our DFT code, with a search for lower electronic states (84 atoms): 27 s on 16 vCPUs (AMD EPYC).", "HSE06-D3(BJ) single point in our DFT code, with a search for lower electronic states (84 atoms): 14 s on one H200.", "rev-vdW-DF2 single points on 3 structures in our DFT code, with a search for lower electronic states (84 atoms): 113 s on 16 vCPUs (AMD EPYC).", "RPBE single points on 3 structures in our DFT code, with a search for lower electronic states (84 atoms): 80 s on 16 vCPUs (AMD EPYC).", "HSE06-D3(BJ) single points on 3 structures in our DFT code, with a search for lower electronic states (84 atoms): 39 s on one H200.", "r²SCAN+rVV10 force constants by finite differences in our DFT code, 4 runs (82 to 84 atoms): 309 to 415 s each on 16 vCPUs (AMD EPYC).", "r²SCAN+rVV10 force constants by finite differences in our DFT code (2 atoms): 29 s on 8 vCPUs (Intel Xeon).", "single points of a molecule or a capped cluster in HSE06-D3(BJ), ωB97M-V, r²SCAN+rVV10, in a triple-zeta basis, in our DFT code, 5 runs (2 to 20 atoms): 3 to 12 s each on 8 vCPUs (AMD EPYC).", "CCSD(T) of a molecule or a capped cluster in a triple-zeta basis, with MP2 in a quadruple-zeta one, in our DFT code, 4 runs (18 to 20 atoms): 48 to 80 s each on 16 vCPUs (AMD EPYC).", "CCSD(T) of a molecule or a capped cluster in a triple-zeta basis, with MP2 in a quadruple-zeta one, in our DFT code (2 atoms): 3 s on 8 vCPUs (AMD EPYC)."]}